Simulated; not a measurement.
{"step": "N2* → 2 N*", "face": "HfN(100)", "about": "Part of a network of reactions for the thermal atomic layer deposition of HfN on itself. The slab was cut from the crystal at rev-vdW-DF2's lattice (a = 4.529 Å), and is 6.9 Å thick, with its lowest 50% of atoms held and Hf and N outermost. In rev-vdW-DF2 it had the lowest surface energy of 6 endings with the film's own formula, of 6 low-index faces that aren't polar, each in its smallest cell. In rev-vdW-DF2's tests of this slab with Cl, CO and an adatom, a finer k-mesh than the energies' moved an energy of adsorption by up to 0.02 eV (1.1%), a wider cell (where the site was the same) by 0.01 eV (0.6%), and more held layers by 0.07 eV (3.0%), where the percentages are of those energies' mean size. Its low work function can bring the program's warning of density in the vacuum, but 7.5 Å more vacuum moved the energies of NH₃, NH₂ and Br by at most 0.001 eV (0.1% of their binding). Vibrations are taken on a rigid slab, so by the reduced mass the stretch of a bond to one of its N, other than H's, can be a quarter or more too low.", "method": "Plane-wave PAW DFT in our DFT code. rev-vdW-DF2 made the structures and vibrations, from starts that learned potentials proposed, and r²SCAN+rVV10, optB88-vdW and RPBE are single points on those structures. optB88-vdW is close kin to rev-vdW-DF2, so their agreement shows little, and RPBE has no dispersion, so it binds large fragments too weakly. A star marks what is adsorbed. Each fragment is alone in its cell on a clean face, where a film that grows is crowded and rough. Energies are electronic, with no zero-point energy unless they say so. The slab is Hf40N40, with its lowest 40 atoms held, in a cell of 1.03 nm² by 22.5 Å, with a dipole correction. Its k-mesh is 2×2 shifted for structures and 3×3 for energies, which are extrapolated from a Gaussian smearing of 0.2 eV. Each energy had a search for lower electronic states. rev-vdW-DF2's also tested for a magnet, and the other methods have spin only where it found one. Wavenumbers are with the slab held still, so by the reduced mass the stretch of a bond to one of its atoms is too low, by up to about half where that atom is much the lighter. Reactants and products are each at their lowest found, and apart, from runs that aren't among those timed here. Free molecules and solids were relaxed in rev-vdW-DF2 too, in cells and meshes of their own, and each method has one cutoff for them and the slab. Atoms count as bonded within 1.22 times the sum of their covalent radii plus 0.1 Å, and hollows of different stacking aren't told apart.", "search": "The learned potential PET-MAD began 18 scans and 40 guesses with the bonds half made, and refined the lowest, which it also tried at 24 other places. Another learned potential climbed from 32 copies of the lowest tops. DFT tried 1 of the lowest paths, and a lower one may exist. Moves between sites and conformers are taken to be faster than the step. One calculator jumped between all these structures, which is the likely cause of any warning on its trajectory's energy.", "known_errors": ["Against 15 barriers of small molecules on Ru, Rh, Ir and NiAl, derived from measurements (three are those of functionals that match molecular beams, one of them RPBE), the mean absolute error was 0.41 eV (46% of the mean size) in rev-vdW-DF2, 0.50 (55%) in r²SCAN+rVV10, 0.35 (39%) in optB88-vdW and 0.16 (18%) in RPBE. On average rev-vdW-DF2 put the 7 from the gas 0.56 eV (77%) too low, the 5 splittings on the surface 0.29 eV (31%) too low and the 3 recombinations 0.28 eV (22%) too high. In rev-vdW-DF2, 29 differences between them of over 0.2 eV (0.87 on average) were 58% off, and 86% had the right sign. So rev-vdW-DF2 missed our pass mark (0.2 eV and 25%, with differences under 50% off and 85% right in sign). RPBE met it. Trends between faces are barely tested. No measured case had a halogen, a precursor or a large ligand, or was on Mo or a silicide.", "A random 162 steps were searched again on PET-MAD alone, about three times as hard and from another seed. In rev-vdW-DF2 its top was over 0.1 eV lower (about 14% of a typical barrier) in 24, and that much higher in 11. Only 10 of the lower ones were converged saddles that lead to the products, and those were at most 0.5 eV lower.", "As a test of the program alone, VASP made r²SCAN+rVV10 single points on the same structures for 1099 steps of smaller fragments without spin. Its barriers differed from our DFT code's by a mean 0.004 eV (0.6% of their mean size), and by at most 0.03."], "outcome": "The top is a saddle that was converged on DFT's forces, with a negative curvature along its mode. DFT relaxations from its two sides gave the structures before and after it. Those could stop at 0.05 eV/Å, so either may be a shelf and no true minimum.", "top_above_the_reactants_eV": {"rev-vdW-DF2": 2.6, "r²SCAN+rVV10": 2.44, "optB88-vdW": 2.57, "RPBE": 3.02, "range": "0.58 eV, 22% of their mean size (0.16 eV without RPBE)"}, "top_above_the_free_molecule_eV": {"rev-vdW-DF2": 1.91, "r²SCAN+rVV10": 1.66, "optB88-vdW": 1.82, "RPBE": 2.67, "range": "1.01 eV, 50% of their mean size (0.25 eV without RPBE)", "signs": "agree"}, "reaction_energy_eV": {"rev-vdW-DF2": 1.44, "r²SCAN+rVV10": 0.79, "optB88-vdW": 1.13, "RPBE": 1.56, "range": "0.77 eV, 63% of their mean size (0.65 eV without RPBE)", "signs": "agree"}, "rates": {"about": "By transition-state theory, at kT/h over the highest in free energy of the top and the two sides, with no tunnelling, diffusion or count of equivalent paths. Where two fragments meet, a constant is per site, and is to be multiplied by both coverages. The adsorbate's atoms vibrate harmonically on a rigid slab, with imaginary modes and those under 50 cm⁻¹ raised to that, which understates the entropy of what is loosely bound.", "°C": [200, 300, 400], "forward": {"rev-vdW-DF2_zero_point_change_to_the_top_eV": -0.05, "rev-vdW-DF2_prefactor_over_the_top_at_300_°C_per_s": "1.9e+11", "log10_rate_constant_per_s": {"rev-vdW-DF2": [-15.9, -11.2, -7.9], "r²SCAN+rVV10": [-14.2, -9.8, -6.6], "optB88-vdW": [-15.6, -10.9, -7.6], "RPBE": [-20.3, -14.8, -11.0], "range": [6.1, 5.0, 4.4], "range_without_RPBE": [1.7, 1.4, 1.3]}}, "backward": {"rev-vdW-DF2_zero_point_change_to_the_top_eV": -0.03, "rev-vdW-DF2_prefactor_over_the_top_at_300_°C_per_s": "9.2e+12", "log10_rate_constant_per_s": {"rev-vdW-DF2": [0.9, 3.0, 4.6], "r²SCAN+rVV10": [-4.2, -1.2, 0.9], "optB88-vdW": [-2.0, 0.7, 2.5], "RPBE": [-2.2, 0.4, 2.3], "range": [5.1, 4.2, 3.7], "range_without_RPBE": [5.1, 4.2, 3.7]}}, "from_the_gas": {"about": "Of an ideal gas that is trapped at every collision, and then either leaves or takes this step, on 15 sites a nm².", "collisions_per_site_and_s_at_10_Pa": [15000.0, 14000.0, 13000.0], "log10_chance_per_collision": {"rev-vdW-DF2": [-23.9, -20.4, -17.8], "r²SCAN+rVV10": [-21.2, -18.1, -15.9], "optB88-vdW": [-23.0, -19.6, -17.1], "RPBE": [-32.1, -27.1, -23.5], "range": [10.9, 9.0, 7.6], "range_without_RPBE": [2.7, 2.3, 1.9]}}}, "in_rev-vdW-DF2": {"apart": {"N2*": "N to 1 Hf", "N*": "N to 2 Hf"}, "along_the_path": {"before": {"eV_against_the_top_on_the_structures_mesh": -0.34, "parting_N1–N2_Å": 1.53, "bonded": "N to 2 Hf; N to 4 Hf and 1 N"}, "top": {"eV_against_the_top_on_the_structures_mesh": 0.0, "parting_N1–N2_Å": 2.01, "bonded": "N to 2 Hf; N to 4 Hf and 1 N"}, "after": {"eV_against_the_top_on_the_structures_mesh": -0.48, "parting_N1–N2_Å": 2.74, "bonded": "N to 2 Hf; N to 2 Hf and 1 N"}}, "at_the_top": {"bonds_to_the_slab_Å": {"N1–Hf(s)": [2.1, 2.1], "N2–N(s)": [1.41], "N2–Hf(s)": [2.3, 2.3, 2.76, 2.79]}, "bader_charge_e": -1.76, "bader_charges_e": {"N1": -1.08, "N2": -0.68}, "work_function_eV": {"clean": 2.87, "with_it": 3.41}, "d_band_centre_of_the_bonded_atoms_when_clean_eV": 1.44, "largest_move_of_a_slab_atom_Å": 0.34, "wavenumbers_cm-1": "392i 272 314 463 539 670", "structure_Å": "N1 0.00 0.00 1.51; N2 -0.63 1.85 1.04; Hf(s) 1.51 0.33 0.09; Hf(s) -1.42 -0.62 0.10; Hf(s) 0.56 3.46 -0.08; Hf(s) -2.54 2.45 -0.08; N(s) -0.51 1.51 -0.32"}}, "notes": ["No barrier was sought between the gas and its adsorbed state."], "run_times": ["a search for a fragment's poses with the learned potential PET-MAD (82 atoms): 106 s on 16 vCPUs (AMD EPYC).", "a search for a step's saddles with the learned potential PET-MAD (82 atoms): 992 s on 16 vCPUs (Intel Xeon).", "rev-vdW-DF2 search for a saddle and its ends in our DFT code, with the learned potential PET-MAD choosing the steps (82 atoms): 911 s on 16 vCPUs (Intel Xeon).", "rev-vdW-DF2 relaxation of a slab in our DFT code (80 atoms): 41 s on 16 vCPUs (AMD EPYC).", "rev-vdW-DF2 single point on a slab in our DFT code, with a search for lower electronic states, 3 runs (80 to 82 atoms): 29 to 472 s each on 16 vCPUs (AMD EPYC, Intel Xeon).", "r²SCAN+rVV10 single point on a slab in our DFT code, with a search for lower electronic states, 2 runs (80 to 82 atoms): 224 to 399 s each on 16 vCPUs (AMD EPYC, Intel Xeon).", "optB88-vdW single point on a slab in our DFT code, with a search for lower electronic states, 2 runs (80 to 82 atoms): 110 to 164 s each on 16 vCPUs (AMD EPYC, Intel Xeon).", "RPBE single point on a slab in our DFT code, with a search for lower electronic states, 2 runs (80 to 82 atoms): 51 to 75 s each on 16 vCPUs (AMD EPYC).", "searches for saddles and their ends with a learned potential, and not DFT (82 atoms): 31 s on one shared H100.", "rev-vdW-DF2 force constants of an adsorbate by finite differences in our DFT code (82 atoms): 612 s on 16 vCPUs (Intel Xeon)."]}